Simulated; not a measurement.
{"formula": "CaTe", "space_group": "Fm-3m", "property": "relaxed structure and ground state", "method": {"name": "LDA", "program": "dft", "in_general": "The crystal is relaxed with density functional theory in a plane-wave PAW code, using LDA, the local density approximation, with spin. DFT starts from a learned potential's guess (PET-MAD or PET-OMat) where that lies near the starting structure, and from the starting structure too where the guess goes far. A few collinear magnetic orders are tried wherever a moment survives, and the relaxation keeps the starting symmetry unless such an order lowers it. All this is at 0 K, for perfectly ordered crystals, without zero-point energy, spin–orbit coupling, a Hubbard U or long-range dispersion forces.", "caveats": ["Spin–orbit coupling, which is left out, may narrow this gap. In our tests on 257 tellurides, pooled over methods from PBE and r²SCAN to hybrids and G₀W₀, it took 0.2 eV off the gap in the median, and up to 0.6.", "Its PAW files were made for PBE, and in tests two programs' LDA formation energies typically differed by 0.01 eV per atom, and by 0.02 in oxides."]}, "values": {"volume_Å3_per_atom": 29.97, "density_g_per_cm3": 4.64, "formation_energy_eV_per_atom": -1.715, "band_gap_eV": 1.21, "least_direct_gap_eV": 2.4, "magnetic_order": "none"}, "structure": {"cell": {"a": 6.213}, "sites": [["Ca", "4a", 0, 0, 0], ["Te", "4b", 0.5, 0.5, 0.5]], "relaxed_in": "LDA", "starting_structure": "a measured one from the Crystallography Open Database", "before_relaxation": {"space_group": "Fm-3m", "cell": {"a": 6.345}, "sites": [["Ca", "4a", 0, 0, 0], ["Te", "4b", 0.5, 0.5, 0.5]]}}, "measured": ["Measured at an unlisted temperature: a = 6.345 Å (Wyckoff, Crystal Structures, volume 1, 1963; COD 9008608). The relaxed volume is 6.1% smaller."], "notes_on_the_results": {"notes": ["Relaxed CaTe: space group Fm-3m, 2 atoms in the primitive cell, 29.97 Å³ per atom, 4.64 g/cm³", "Neighbours: Ca has 6 Te at 3.11 Å [CaTe₆ octahedron]. Te has 6 Ca at 3.11 Å.", "Formation energy: −1.715 eV per atom, from fcc Ca (space group Fm-3m) and trigonal Te (space group P3_121).", "Magnetism: no moments survive from a start with parallel spins.", "Band gap (LDA): 1.21 eV, indirect, from Γ to X. The least direct gap is 2.40 eV, at X. Spin–orbit coupling, which is left out, may narrow this gap. In our tests on 257 tellurides, pooled over methods from PBE and r²SCAN to hybrids and G₀W₀, it took 0.2 eV off the gap in the median, and up to 0.6."]}, "run_times": {"this_calculation": ["LDA single point, 2 runs (2 atoms): 1 s (5×5×5 k-mesh, spin-polarised) and 1 s (9×9×9 k-mesh) on 4 vCPUs (AMD EPYC).", "LDA relaxation (2 atoms, 5×5×5 k-mesh, 4 steps): 2 s on 4 vCPUs (AMD EPYC).", "LDA single point with band energies, 2 runs (2 atoms, 6×6×6 k-mesh): 1 s (bands at 46 k-points) and 1 s (bands at 6 k-points) on 4 vCPUs (AMD EPYC).", "Together these used 24 vCPU-seconds."]}}